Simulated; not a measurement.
{"material": "amorphous Hf₀.₈Mg₀.₂O₁.₈ on monolayer MoS₂", "family": "amorphous insulators on monolayer channels", "design": {"channel": "MoS2", "host": "Hf", "guest": "Mg", "share": 0.2, "nitrogen": 0}, "what": "one periodic stack of amorphous Hf₀.₈Mg₀.₂O₁.₈ and monolayer MoS₂, with two interfaces", "formula": "Hf32Mg8Mo12H8O76S24", "method": "A stack is periodic, with one perfect trigonal prismatic sheet of 12 formula units between the two faces of a film of the insulator. The film was melted and quenched alone by the learned potential PET-MAD, with every mass set to 25 u, and four hydrogens on each face, which extra anions balance (two H₂O in an oxide). Restraints kept it within 21 Å, the anions apart, and each hydrogen on an anion near its face. That potential, with D3's dispersion, laid the sheet on the film and set the stack's height. Then r²SCAN+rVV10 relaxed its atoms for up to about eight steps at Γ, and r²SCAN at one other k-point lined up the sheet and the film's middle by the potentials at their atoms. The insulator's edges are medians over 6 cells of the glass alone, which PET-MAD quenched and r²SCAN relaxed. They are from PBE0 with 1/ε∞ of exact exchange, in one snapshot of PET-MAD's zero-point and 300 K vibrations. The sheet is cut from the 2H crystal, as r²SCAN+rVV10 relaxes that. Its edges are the free sheet's in HSE06, each moved as spin–orbit coupling moves r²SCAN's. The code is our DFT code, but for the crystal, the spin–orbit shifts and the glass's ε∞, which are VASP's.", "check_against_measurements": {"summary": "This method failed its check, against 20 barriers for holes by photoemission on MoS₂ and WS₂ of one or more layers. A change of insulator was 1.31 eV off (root mean square), where 0.5 was allowed and predicting no change gives 1.28. The values were 1.0 eV off, and the worst, one each of TiO₂ and ZnO, 2.5 eV. Three changes of channel on silica were 0.95 eV off, against 0.57. Six conduction edges by internal photoemission were from 0.4 eV too low to 1.4 eV too high. These figures are from before hydrogen was tethered to the anions in the melt. The channel's gap, which the barrier for electrons subtracts, is unchecked, as are the density, the permittivity and the bonds.", "properties": {}}, "caveats": ["The barriers rest on the dipoles of the film's faces, which the potential and the assumed amount of hydrogen set, and the standard errors leave that out. The potential feels no long-range field, and nothing keeps a film unpolarised. So a stack's barriers are for the film's middle, between faces whose own can differ by 2 eV. An insulator that is grown on a sheet may meet it quite differently, and its screening of the sheet's gap isn't included.", "A stack has a gap if r²SCAN gives it over 0.3 eV at its one k-point. The others are averaged in, and the mean is unsound if they are the majority.", "By our own rule, a cell is partly crystallised if its cations' strongest Bragg peak is over half a perfect crystal's. Glassy ones have 0.15 to 0.4 of it, and some lie between.", "The hybrid's gaps of these glasses can miss those of real films by about 2 eV either way. Silica's is 9.9 eV against a measured 8.9 (Afanas'ev and Stesmans, 2000).", "The quick quench leaves defects in some films, such as molecules of water, or silicon with under four anions."], "against_photoemission": "This very pair wasn't compared. In the check's HfO₂ on multilayer MoS₂, the barrier for holes is 0.19 eV above the median of 2 series of measurements (whose values span 0.2 eV). This design may miss by another amount.", "this_stack": {"electron_barrier_ev": 2.37, "hole_barrier_ev": 1.73, "r2scan_gap_at_one_k_point_ev": 1.96}, "mean_of_all_stacks": {"electron_barrier_ev": 2.757, "hole_barrier_ev": 1.343, "percent_with_a_gap": 100.0}, "partly_crystallised": false, "strongest_bragg_peak_of_the_cations": 0.27, "closest_pair_across_without_hydrogen": {"atoms": "S–O", "angstrom": 2.68}, "hydrogens_on_no_anion": 0, "oxygens_with_two_or_more_hydrogens": 0, "quench_ps": 14.7, "structure_from_learned_potential": {"lattice_angstrom": [[11.0, 0.0, 0.0], [-5.5, 9.526, 0.0], [0.0, 0.0, 22.708]], "sites_fractional": [["Mo", 0.1483, 0.6444, 0.0563], ["S", 0.8166, 0.3114, 0.9871], ["S", 0.8164, 0.3131, 0.1239], ["Mo", 0.3158, 0.9794, 0.0569], ["S", 0.9844, 0.6474, 0.9872], ["S", 0.9817, 0.6448, 0.1244], ["Mo", 0.1493, 0.1458, 0.0557], ["S", 0.8185, 0.8135, 0.9874], ["S", 0.8157, 0.8105, 0.1239], ["Mo", 0.3143, 0.4779, 0.0547], ["S", 0.983, 0.1454, 0.9871], ["S", 0.9839, 0.1466, 0.1246], ["Mo", 0.4843, 0.8136, 0.0562], ["S", 0.1477, 0.4789, 0.9872], ["S", 0.1495, 0.4784, 0.1241], ["Mo", 0.4814, 0.3111, 0.0536], ["S", 0.1501, 0.9792, 0.9881], ["S", 0.1493, 0.9803, 0.125], ["Mo", 0.65, 0.6448, 0.0546], ["S", 0.3136, 0.3116, 0.986], ["S", 0.3169, 0.3132, 0.1232], ["Mo", 0.8174, 0.9795, 0.0561], ["S", 0.4829, 0.6465, 0.9869], ["S", 0.4818, 0.6435, 0.1225], ["Mo", 0.6501, 0.1458, 0.0558], ["S", 0.3152, 0.8118, 0.9895], ["S", 0.316, 0.8119, 0.1249], ["Mo", 0.8161, 0.4786, 0.0549], ["S", 0.4824, 0.1426, 0.9867], ["S", 0.484, 0.1479, 0.1241], ["Mo", 0.9838, 0.8127, 0.0562], ["S", 0.6501, 0.479, 0.9853], ["S", 0.6466, 0.4759, 0.1215], ["Mo", 0.9832, 0.312, 0.0557], ["S", 0.6519, 0.9803, 0.988], ["S", 0.6508, 0.9809, 0.1246], ["O", 0.8838, 0.1666, 0.6769], ["Hf", 0.1009, 0.1315, 0.5242], ["O", 0.8202, 0.5496, 0.5829], ["O", 0.7701, 0.1217, 0.7973], ["O", 0.0533, 0.7604, 0.5148], ["Hf", 0.3187, 0.7624, 0.8015], ["O", 0.2598, 0.8761, 0.8602], ["Hf", 0.0901, 0.6183, 0.7016], ["O", 0.699, 0.2738, 0.7223], ["O", 0.9243, 0.8784, 0.2717], ["Hf", 0.5648, 0.4763, 0.4741], ["O", 0.2822, 0.5696, 0.4348], ["O", 0.2243, 0.9127, 0.7511], ["Hf", 0.2628, 0.2133, 0.3495], ["Mg", 0.5989, 0.403, 0.2888], ["Hf", 0.4222, 0.549, 0.3662], ["O", 0.3106, 0.064, 0.3918], ["Hf", 0.8912, 0.4648, 0.5202], ["O", 0.9955, 0.9785, 0.713], ["Hf", 0.8834, 0.54, 0.3853], ["Hf", 0.7195, 0.4126, 0.6527], ["O", 0.1775, 0.7804, 0.628], ["Hf", 0.0882, 0.397, 0.4072], ["Hf", 0.8793, 0.2728, 0.7424], ["O", 0.5219, 0.2724, 0.5032], ["Hf", 0.436, 0.059, 0.3203], ["O", 0.3855, 0.7245, 0.5444], ["O", 0.1357, 0.3162, 0.4845], ["O", 0.199, 0.445, 0.6076], ["O", 0.4176, 0.7192, 0.3365], ["O", 0.9621, 0.7505, 0.3999], ["Hf", 0.4591, 0.0859, 0.4559], ["O", 0.4337, 0.007, 0.5475], ["O", 0.3899, 0.3997, 0.8318], ["O", 0.8892, 0.3742, 0.4393], ["O", 0.7723, 0.5146, 0.4633], ["O", 0.2846, 0.8593, 0.4536], ["O", 0.6748, 0.5158, 0.7196], ["O", 0.4879, 0.7198, 0.7812], ["Hf", 0.8928, 0.7647, 0.557], ["O", 0.3397, 0.3937, 0.7196], ["Hf", 0.5915, 0.8929, 0.3074], ["O", 0.7054, 0.9371, 0.5831], ["O", 0.5812, 0.2215, 0.3868], ["O", 0.8081, 0.3515, 0.3269], ["O", 0.261, 0.2431, 0.5855], ["Hf", 0.5015, 0.0988, 0.7087], ["O", 0.7141, 0.6985, 0.5146], ["O", 0.4822, 0.8526, 0.8739], ["O", 0.2196, 0.3794, 0.3507], ["O", 0.719, 0.8746, 0.7266], ["O", 0.7278, 0.5479, 0.2282], ["O", 0.4893, 0.9489, 0.766], ["O", 0.2541, 0.8624, 0.3225], ["Hf", 0.4078, 0.1845, 0.5784], ["Mg", 0.3032, 0.0574, 0.8173], ["Hf", 0.9642, 0.0081, 0.805], ["O", 0.2988, 0.698, 0.7129], ["O", 0.924, 0.4417, 0.6661], ["Mg", 0.4967, 0.3865, 0.764], ["O", 0.7423, 0.5587, 0.3415], ["O", 0.0859, 0.4372, 0.74], ["O", 0.4429, 0.5054, 0.5367], ["O", 0.9416, 0.1931, 0.3926], ["O", 0.0786, 0.565, 0.3706], ["Hf", 0.3709, 0.4349, 0.6333], ["O", 0.5188, 0.5365, 0.2964], ["Hf", 0.7429, 0.1772, 0.3894], ["Hf", 0.7329, 0.6869, 0.2783], ["O", 0.521, 0.3798, 0.6234], ["Hf", 0.1372, 0.9218, 0.6752], ["O", 0.2503, 0.5629, 0.846], ["Hf", 0.7988, 0.7258, 0.7211], ["Mg", 0.0688, 0.8066, 0.8186], ["O", 0.4995, 0.6463, 0.6416], ["O", 0.3344, 0.0752, 0.6559], ["Mg", 0.785, 0.7729, 0.428], ["Mg", 0.9914, 0.3196, 0.615], ["O", 0.4484, 0.1952, 0.7705], ["Hf", 0.1197, 0.912, 0.44], ["O", 0.1141, 0.1469, 0.2884], ["Hf", 0.2646, 0.5164, 0.5219], ["O", 0.0577, 0.2228, 0.7979], ["O", 0.9586, 0.929, 0.4893], ["O", 0.7739, 0.0836, 0.3133], ["O", 0.4173, 0.2228, 0.2927], ["O", 0.4138, 0.3681, 0.4114], ["Hf", 0.6463, 0.9188, 0.8145], ["Hf", 0.6481, 0.0818, 0.5689], ["O", 0.5965, 0.2084, 0.6217], ["O", 0.5092, 0.9854, 0.26], ["Hf", 0.2499, 0.7955, 0.5436], ["O", 0.9718, 0.1467, 0.5785], ["Hf", 0.8775, 0.9933, 0.6395], ["Mg", 0.2728, 0.7316, 0.3849], ["O", 0.7927, 0.775, 0.6331], ["O", 0.6529, 0.101, 0.4778], ["O", 0.1008, 0.5596, 0.5281], ["O", 0.097, 0.655, 0.7887], ["O", 0.5383, 0.9851, 0.3783], ["O", 0.8015, 0.9319, 0.8592], ["O", 0.6361, 0.7952, 0.239], ["Mg", 0.5787, 0.7296, 0.5617], ["Hf", 0.9379, 0.0429, 0.3325], ["O", 0.1188, 0.01, 0.8422], ["Hf", 0.5081, 0.7923, 0.6944], ["O", 0.5824, 0.6314, 0.4218], ["O", 0.037, 0.9575, 0.5999], ["O", 0.2505, 0.0659, 0.507], ["O", 0.0857, 0.0614, 0.3962], ["O", 0.7549, 0.8504, 0.3523], ["O", 0.9684, 0.7141, 0.6946], ["O", 0.8257, 0.2888, 0.5642], ["O", 0.8861, 0.7826, 0.7984], ["Hf", 0.2244, 0.4039, 0.786], ["O", 0.5366, 0.9644, 0.6526], ["H", 0.2398, 0.8105, 0.2865], ["H", 0.8668, 0.3524, 0.2953], ["H", 0.5646, 0.7432, 0.2098], ["H", 1.0, 0.9119, 0.2437], ["H", 0.2879, 0.8756, 0.9005], ["H", 0.4097, 0.4229, 0.8727], ["H", 0.1638, 0.5395, 0.8661], ["H", 0.4766, 0.7857, 0.9029]]}, "structure_after_r2scan": {"lattice_angstrom": [[11.0, 0.0, 0.0], [-5.5, 9.526, 0.0], [0.0, 0.0, 22.708]], "sites_fractional": [["Mo", 0.1156, 0.5965, 0.0588], ["S", 0.7832, 0.2637, 0.9897], ["S", 0.7819, 0.2641, 0.1276], ["Mo", 0.2828, 0.9304, 0.0588], ["S", 0.9497, 0.5973, 0.9897], ["S", 0.9484, 0.5956, 0.1277], ["Mo", 0.1158, 0.0974, 0.0587], ["S", 0.7838, 0.7642, 0.9898], ["S", 0.7828, 0.7627, 0.1272], ["Mo", 0.2823, 0.4301, 0.0582], ["S", 0.9495, 0.0972, 0.9899], ["S", 0.95, 0.0974, 0.1282], ["Mo", 0.4508, 0.7649, 0.0589], ["S", 0.1149, 0.4297, 0.9898], ["S", 0.1163, 0.4301, 0.1276], ["Mo", 0.4483, 0.2633, 0.0567], ["S", 0.1154, 0.93, 0.9903], ["S", 0.1163, 0.9307, 0.1277], ["Mo", 0.6167, 0.5965, 0.0583], ["S", 0.2806, 0.2633, 0.9888], ["S", 0.2836, 0.2641, 0.1269], ["Mo", 0.7841, 0.9308, 0.0591], ["S", 0.4501, 0.5978, 0.9896], ["S", 0.4495, 0.5963, 0.1269], ["Mo", 0.6161, 0.0978, 0.0584], ["S", 0.2828, 0.763, 0.9906], ["S", 0.2831, 0.7639, 0.1278], ["Mo", 0.782, 0.4302, 0.0583], ["S", 0.4488, 0.0956, 0.9889], ["S", 0.4494, 0.0988, 0.1269], ["Mo", 0.9494, 0.763, 0.0589], ["S", 0.6165, 0.4309, 0.9886], ["S", 0.6132, 0.4275, 0.1261], ["Mo", 0.9492, 0.2634, 0.059], ["S", 0.6195, 0.932, 0.991], ["S", 0.6171, 0.933, 0.1272], ["O", 0.8919, 0.181, 0.6768], ["Hf", 0.1118, 0.1467, 0.5237], ["O", 0.8322, 0.5642, 0.5819], ["O", 0.7791, 0.1372, 0.7962], ["O", 0.0658, 0.7779, 0.5145], ["Hf", 0.3276, 0.7782, 0.7996], ["O", 0.2696, 0.8914, 0.8596], ["Hf", 0.1003, 0.6343, 0.7], ["O", 0.7104, 0.2907, 0.7215], ["O", 0.9268, 0.8926, 0.2673], ["Hf", 0.5755, 0.4905, 0.4738], ["O", 0.2927, 0.5831, 0.4339], ["O", 0.2323, 0.9264, 0.7507], ["Hf", 0.2735, 0.2262, 0.3486], ["Mg", 0.6109, 0.4121, 0.2906], ["Hf", 0.432, 0.5615, 0.3656], ["O", 0.321, 0.0761, 0.3908], ["Hf", 0.9012, 0.4774, 0.5189], ["O", 0.0068, 0.9957, 0.7126], ["Hf", 0.8949, 0.5549, 0.3845], ["Hf", 0.7293, 0.428, 0.6516], ["O", 0.188, 0.7969, 0.6273], ["Hf", 0.0986, 0.4093, 0.4062], ["Hf", 0.8907, 0.2896, 0.742], ["O", 0.5341, 0.2879, 0.5026], ["Hf", 0.4445, 0.0687, 0.3193], ["O", 0.3965, 0.7398, 0.5437], ["O", 0.1459, 0.3309, 0.4839], ["O", 0.2101, 0.4614, 0.6069], ["O", 0.4288, 0.7322, 0.3362], ["O", 0.9737, 0.765, 0.3994], ["Hf", 0.4698, 0.1017, 0.455], ["O", 0.4442, 0.0224, 0.5468], ["O", 0.4023, 0.42, 0.8315], ["O", 0.8991, 0.3869, 0.4381], ["O", 0.7831, 0.5289, 0.4622], ["O", 0.2961, 0.874, 0.4532], ["O", 0.685, 0.5314, 0.7188], ["O", 0.4946, 0.734, 0.7797], ["Hf", 0.904, 0.7792, 0.5568], ["O", 0.3472, 0.406, 0.7186], ["Hf", 0.603, 0.9053, 0.3067], ["O", 0.7163, 0.9523, 0.5827], ["O", 0.5923, 0.2358, 0.3854], ["O", 0.8172, 0.3652, 0.3255], ["O", 0.2715, 0.2583, 0.5848], ["Hf", 0.5137, 0.1156, 0.7077], ["O", 0.7251, 0.7124, 0.5144], ["O", 0.4888, 0.8653, 0.8727], ["O", 0.2299, 0.3919, 0.3498], ["O", 0.7277, 0.8887, 0.7267], ["O", 0.737, 0.5554, 0.2271], ["O", 0.4995, 0.9651, 0.7648], ["O", 0.2622, 0.8724, 0.3219], ["Hf", 0.4181, 0.1995, 0.5776], ["Mg", 0.3122, 0.0726, 0.816], ["Hf", 0.9736, 0.0233, 0.8044], ["O", 0.3095, 0.7166, 0.7109], ["O", 0.9349, 0.4567, 0.665], ["Mg", 0.5068, 0.4032, 0.7636], ["O", 0.7553, 0.5748, 0.3405], ["O", 0.0993, 0.4536, 0.738], ["O", 0.4531, 0.5204, 0.5361], ["O", 0.9516, 0.2065, 0.3912], ["O", 0.0893, 0.5779, 0.37], ["Hf", 0.381, 0.4493, 0.6326], ["O", 0.5284, 0.5451, 0.2964], ["Hf", 0.7534, 0.1907, 0.3886], ["Hf", 0.7412, 0.6957, 0.2758], ["O", 0.532, 0.3956, 0.6222], ["Hf", 0.1483, 0.9383, 0.6743], ["O", 0.2551, 0.5769, 0.8446], ["Hf", 0.8085, 0.7406, 0.7201], ["Mg", 0.0772, 0.8208, 0.818], ["O", 0.5105, 0.6609, 0.6414], ["O", 0.3456, 0.0906, 0.6551], ["Mg", 0.7954, 0.7869, 0.4276], ["Mg", 0.0022, 0.3356, 0.6148], ["O", 0.4574, 0.2108, 0.769], ["Hf", 0.1307, 0.9266, 0.4396], ["O", 0.1244, 0.1578, 0.2875], ["Hf", 0.2753, 0.5315, 0.521], ["O", 0.0655, 0.2388, 0.7971], ["O", 0.9692, 0.9436, 0.489], ["O", 0.785, 0.0966, 0.3116], ["O", 0.4271, 0.2333, 0.2922], ["O", 0.4233, 0.3805, 0.4113], ["Hf", 0.6558, 0.9341, 0.8133], ["Hf", 0.6581, 0.0964, 0.5682], ["O", 0.608, 0.2244, 0.6204], ["O", 0.518, 0.9951, 0.2592], ["Hf", 0.2613, 0.8111, 0.543], ["O", 0.9839, 0.1634, 0.5783], ["Hf", 0.8893, 0.0103, 0.6389], ["Mg", 0.2833, 0.7439, 0.3848], ["O", 0.8043, 0.7917, 0.6327], ["O", 0.6629, 0.1147, 0.4768], ["O", 0.1108, 0.5747, 0.5266], ["O", 0.1051, 0.669, 0.7875], ["O", 0.5503, 0.9988, 0.3766], ["O", 0.8101, 0.9465, 0.8585], ["O", 0.6301, 0.7919, 0.2385], ["Mg", 0.5889, 0.7442, 0.5608], ["Hf", 0.9476, 0.0556, 0.3317], ["O", 0.1284, 0.0267, 0.8419], ["Hf", 0.5182, 0.8077, 0.693], ["O", 0.5933, 0.6439, 0.4208], ["O", 0.0487, 0.9737, 0.5995], ["O", 0.2619, 0.0817, 0.506], ["O", 0.0968, 0.0766, 0.3957], ["O", 0.7651, 0.8638, 0.3515], ["O", 0.9785, 0.73, 0.6933], ["O", 0.8366, 0.3028, 0.563], ["O", 0.8958, 0.7982, 0.7972], ["Hf", 0.2333, 0.4182, 0.785], ["O", 0.5478, 0.9812, 0.6516], ["H", 0.2463, 0.8182, 0.2863], ["H", 0.8743, 0.366, 0.293], ["H", 0.5428, 0.7197, 0.2215], ["H", 0.0052, 0.9291, 0.2405], ["H", 0.3026, 0.8935, 0.8991], ["H", 0.4297, 0.4576, 0.8705], ["H", 0.163, 0.5545, 0.8586], ["H", 0.48, 0.7939, 0.8999]]}, "definitions": "The barrier for holes is the channel's valence edge less the insulator's, and that for electrons is the insulator's conduction edge less the channel's. By our own rule, the glass's valence edge passes over one filled level for every 20 anions, which in oxides usually puts it 0.2 to 0.7 eV under the highest, and with nitrogen can put it further. Its conduction edge passes over up to as many empty levels that are spread over fewer than ten atoms.", "run_times": ["r²SCAN and HSE06 on the channel in our DFT code, 2 runs (3 to 12 atoms): 8 to 30 s each on 16 vCPUs (AMD EPYC, Intel Xeon).", "melt, quench and vibrations of the glass with PET-MAD, 6 runs (98 atoms): 1,162 to 2,651 s each on 4 vCPUs (AMD EPYC, Intel Xeon).", "r²SCAN relaxation of the glass in our DFT code, 6 runs (98 atoms): 187 to 298 s each on 16 vCPUs (AMD EPYC).", "levels of the glass in our DFT code, once with HSE06 and twice with dielectric-dependent PBE0, 6 runs (98 atoms): 358 to 426 s each on 16 vCPUs (AMD EPYC).", "melt and quench of the film with PET-MAD, 16 runs (124 atoms): 1,850 to 2,844 s each on 4 vCPUs (AMD EPYC).", "relaxation of the sheet on the film with PET-MAD and D3, 16 runs (160 atoms): 450 to 684 s each on 4 vCPUs (AMD EPYC).", "r²SCAN+rVV10 relaxation of the stack in our DFT code, 16 runs (160 atoms): 81 to 270 s each on 16 vCPUs (AMD EPYC, Intel Xeon)."]}